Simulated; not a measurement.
{"formula": "Sc2Cu2Sn", "space_group": "Cmmm", "property": "Bader charges", "method": {"name": "r²SCAN, with Bader's analysis of the density", "program": "our DFT code", "known_error": "In our tests on over 100 crystals, our DFT code's and VASP's mean charges of an element differed by 0.01 e in the median, and by about 0.3 e at most, in perchlorates, where our DFT code's match a calculation with all the electrons."}, "notes": ["A Bader charge is not an oxidation state: in a salt it's usually smaller, and in an alloy it also counts how the atoms share the space.", "Our own script averages the atoms' charges, and gives any maximum of the density on a bond between two like atoms of a non-metal or metalloid to those atoms.", "Electrons between the atoms, as in an electride, count as an atom's unless the density has a maximum there.", "The values leave out spin–orbit coupling."], "caution": "The crystal's structure or ground state is in some doubt; see the notes after the results.", "structure": {"cell": {"a": 4.189, "b": 13.145, "c": 3.3}, "sites": [["Sc", "4i", 0, 0.1324, 0], ["Cu", "4j", 0, 0.2978, 0.5], ["Sn", "2c", 0.5, 0, 0.5]], "relaxed_in": "r²SCAN", "starting_structure": "a calculated one from the Alexandria database"}, "values": {"mean_charges_e": {"Sc": 1.52, "Cu": -0.96, "Sn": -1.13}, "mean_basin_volumes_Å3": {"Sc": 11.9, "Cu": 18.2, "Sn": 30.7}}, "ground_state": {"method": "r²SCAN", "program": "our DFT code", "energy_above_hull_meV_per_atom": 43, "magnetic_order": "none"}, "notes_on_the_results": {"notes": ["The remaining notes are on the crystal's structure and ground state.", "Another structure of this formula, one from OQMD in space group P4/mbm, lies 18 meV per atom below the crystal."]}, "run_times": {"this_property": ["Our DFT code, r²SCAN single point with Bader charges (5 atoms, 960 k-points): 24 s on 4 vCPUs (AMD EPYC)."]}}